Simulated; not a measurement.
{"formula": "Ba8RhIn2", "space_group": "C2/m", "property": "magnetic ground state among collinear orders", "method": {"name": "r²SCAN", "program": "dft", "known_error": "On metals with no moment on V to Ni or in an f shell in our tests, it told rightly whether a magnet has a net moment or is an antiferromagnet in 4 of 7, gave moments to 7 of 18 that have no magnetic order, and made weak magnets' moments several times too large. Its competing phases and elements may have used any of our builds. Put on one zero, their energies agreed within 0.13 meV per atom in nine of ten, but about one magnetic run in fifty ended in another state."}, "notes": ["The moments are spins alone, and a site's is that within a sphere whose radius is about 0.4 of its atom's shortest bond.", "A label such as Ba1 counts that element's sites, in the structure's order.", "The polarisation is averaged over about 0.1 eV.", "r²SCAN can give a metal moments that are too large, or that the real one lacks, and can choose the wrong order."], "caution": "Some of these results are doubtful; see the notes after them.", "structure": {"cell": {"a": 25.916, "b": 4.677, "c": 9.314, "beta": 92.8}, "sites": [["Ba", "4i", 0.1072, 0, 0.5207], ["Ba", "4i", 0.1177, 0, 0.0026], ["Ba", "4i", 0.2604, 0, 0.2752], ["Ba", "4i", 0.4898, 0, 0.7845], ["Rh", "2a", 0, 0, 0], ["In", "4i", 0.3421, 0, 0.718]], "relaxed_in": "r²SCAN", "starting_structure": "a calculated one from the Alexandria database"}, "values": {"magnetic_order": "ferrimagnetic", "kind_of_order_is_decided_in_this_method": false, "net_moment_μB_per_formula_unit": 0.17, "magnetisation_T": 0.003, "site_moments_μB": {"Ba1": [0.03, -0.03], "Ba2": [0.04, 0.0], "Ba3": [0.07, -0.03], "In": [-0.04, -0.09]}, "spin_polarisation_at_fermi_level_percent": 22, "list_of_orders": [{"order": "spins opposed in none of the In–In pairs at 4.74 Å, all at 6.67 Å and none at 9.31 Å", "energy_meV_per_magnetic_atom": -13.7}, {"order": "parallel spins with another filling of the orbitals", "energy_meV_per_magnetic_atom": -8.0}, {"order": "spins opposed in none of the In–In pairs at 4.74 Å, all at 6.67 Å and all at 9.31 Å", "energy_meV_per_magnetic_atom": -7.6}, {"order": "parallel spins", "energy_meV_per_magnetic_atom": 0}]}, "ground_state": {"method": "r²SCAN", "program": "dft", "energy_above_hull_meV_per_atom": 51}, "notes_on_the_results": {"notes": ["By their coarse meshes of k-points, the list's energies can be several meV off.", "The magnetic order is undecided, since a rougher run with opposed spins, which are slight within the atomic spheres, ended near or below parallel spins and wasn't followed up. The values are for the lowest of the other states. Spins are parallel out to 3.52 Å, and opposed in all of the Ba3–In pairs at 3.54 Å and in none of the Ba1–Ba1 pairs at 4.68 Å.", "This is the lowest state, but for one that is told of below, found from 11 collinear starts. The list's distances and energies, per magnetic atom, are from rougher runs with fewer k-points, on the structure relaxed from parallel spins. With the two compared states relaxed and with the full k-points, the best other state whose large spins aren't parallel lies 4.2 meV per magnetic atom higher. The list leaves out further states, from +3.1 up. One rougher run, whose opposed spins are slight within the atomic spheres, ended 7.9 meV per magnetic atom below parallel spins, and isn't counted among the other states. So parallel spins may lead by less or not at all. The atoms that count as magnetic here are 1/4 of the Ba and half of the In.", "In its magnetic order, a distortion shifts atoms by up to 0.09 Å, which is averaged out in the structure that is given."]}}